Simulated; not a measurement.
{"formula": "NaLiNb2Te4", "space_group": "P-3m1", "property": "relaxed structure and formation energy", "method": {"name": "r²SCAN", "program": "dft", "known_error": "On compounds other than oxides and halides in our tests, it missed measured formation enthalpies by 0.06 eV per atom and volumes by 1.6% on average. Its competing phases and elements may have used any of our builds. Put on one zero, their energies agreed within 0.13 meV per atom in nine of ten, but about one magnetic run in fifty ended in another state."}, "notes": ["A learned potential took the relaxation's first steps, and DFT finished it. No distortion of lower symmetry was looked for, except any that an order of spins or orbitals brings, so the crystal may be unstable against one.", "The values with spin–orbit coupling rest on a further run, with no atom moved. All the others leave it out.", "The hull is built from a list of measured and predicted phases of these elements, in the same method. Most of those were relaxed by a learned potential and then loosely by DFT, which in a few left the potential's cell as it was.", "In our tests the cohesive energies of 22 transition metals missed by 0.4 eV per atom on average, and a compound carries its elements' errors in proportion.", "A label such as Te1 counts that element's sites, in the structure's order.", "The formation energy is relative to bcc Na, bcc Li, bcc Nb and trigonal Te.", "Our list of phases has no other structure of this formula, so none was compared."], "caution": "Some of these results are doubtful; see the notes after them.", "structure": {"cell": {"a": 3.809, "c": 15.416}, "sites": [["Na", "1a", 0, 0, 0], ["Li", "1b", 0, 0, 0.5], ["Nb", "2c", 0, 0, 0.2619], ["Te", "2d", "1/3", "2/3", 0.1475], ["Te", "2d", "1/3", "2/3", 0.3765]], "relaxed_in": "r²SCAN", "before_relaxation": {"source": "a calculated one from the Open Quantum Materials Database", "space_group": "P-3m1", "cell": {"a": 3.803, "c": 15.38}, "sites": [["Na", "1a", 0, 0, 0], ["Li", "1b", 0, 0, 0.5], ["Nb", "2c", 0, 0, 0.2635], ["Te", "2d", "1/3", "2/3", 0.1481], ["Te", "2d", "1/3", "2/3", 0.379]]}}, "values": {"formation_energy_eV_per_atom": -0.769, "energy_above_hull_meV_per_atom": 24, "cohesive_energy_eV_per_atom": 3.84, "band_gap_eV": 0.59, "gap_is_direct": false, "least_direct_gap_eV": 0.97, "density_g_per_cm3": 6.22, "volume_Å3_per_atom": 24.22, "magnetic_order": "none", "formation_energy_with_spin_orbit_eV_per_atom": -0.761, "band_gap_with_spin_orbit_eV": 0.58, "least_direct_gap_with_spin_orbit_eV": 0.87, "dimensions_of_bonding": 3, "is_polar": false, "nearest_neighbours_Å": {"Nb–Te": 2.82, "Li–Te": 2.91, "Na–Te": 3.16}, "neighbours": {"Na": "6 Te at 3.16 Å", "Li": "6 Te at 2.91 Å [LiTe₆ octahedron, angles 82 to 98°]", "Nb": "6 Te at 2.82 Å [NbTe₆ trigonal prism]", "Te1": "3 Nb at 2.82 Å and 3 Na at 3.16 Å", "Te2": "3 Nb at 2.82 Å and 3 Li at 2.91 Å"}, "shortest_distances_of_other_pairs_Å": {"Li–Nb": 3.67, "Na–Na": 3.81, "Li–Li": 3.81, "Nb–Nb": 3.81}, "lowest_mixture_of_other_formulas": [{"formula": "Na2Nb3Te6", "space_group": "P6_322", "share_of_atoms": 0.458, "formation_energy_eV_per_atom": -0.727, "structure_is_from": "our own calculations"}, {"formula": "Nb3Te4", "space_group": "P6_3/m", "share_of_atoms": 0.292, "formation_energy_eV_per_atom": -0.559, "structure_is_from": "the Materials Project"}, {"formula": "Li2Te", "space_group": "Fm-3m", "share_of_atoms": 0.125, "formation_energy_eV_per_atom": -1.196, "structure_is_from": "the Materials Project"}, {"formula": "NaLiTe", "space_group": "Pnma", "share_of_atoms": 0.125, "formation_energy_eV_per_atom": -1.177, "structure_is_from": "the Materials Project"}], "energy_above_that_mixture_meV_per_atom": 24}, "notes_on_the_results": {"notes": ["With a gap as narrow as this crystal's, r²SCAN can put the wrong valley lowest, as it does in Ge.", "Through its 6 Te, Na shares faces with 2 Nb, edges with 6 Na, and corners with 12 Nb. Through its 6 Te, Li shares faces with 2 Nb, edges with 6 Li, and corners with 12 Nb. Through its 6 Te, Nb shares faces with 1 Na and 1 Li, edges with 6 Nb, and corners with 6 Na and 6 Li.", "No moments survive from a start with parallel spins.", "The band gap is indirect, from Γ to a point near k = (0.19, 0.18, 0). The least direct gap lies at H. Here k is in the reciprocal axes of the conventional cell.", "Without spin–orbit coupling, a narrow gap in r²SCAN of a compound of Sb, Te, Hg or Tl can be too wide as well as too narrow."]}, "run_times": {"relaxation_and_ground_state": ["The learned potential PET-MAD, first guess at the structure, which DFT may not use (8 atoms): 9 s on 4 vCPUs (AMD EPYC).", "r²SCAN single point, 4 runs (8 atoms): from 5 s (225 k-points) to 9 s (288 k-points) on 4 vCPUs, summing to 28 s.", "r²SCAN relaxation (8 atoms, 144 k-points, 5 steps): 11 s on 4 vCPUs (AMD EPYC).", "r²SCAN single point with band energies, 3 runs (8 atoms, 144 k-points): from 9 s (bands at 96 k-points) to 10 s (bands at 71 k-points) on 4 vCPUs (AMD EPYC), summing to 28 s.", "r²SCAN+SOC single point with band energies (8 atoms, 98 k-points, bands at 8 k-points): 5 s on 16 vCPUs (AMD EPYC).", "Together these used 6.4 vCPU-minutes."]}}